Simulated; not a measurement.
{"layers_of": "Al(CH3)", "formula": "AlCH3", "series": "Only the coverage changes.", "face": "Ru(10-15)", "about": "Part of a network of reactions for the thermal atomic layer deposition of Ru on itself. The slab was cut from the crystal at rev-vdW-DF2's lattice (a = 2.711, c = 4.276 Å), and is 7.2 Å thick, with its lowest 50% of atoms held. It has narrow (0001) terraces, between steps of both close-packed sorts. In rev-vdW-DF2's tests of this slab with Cl, CO and an adatom, a finer k-mesh than the energies' moved an energy of adsorption by up to 0.01 eV (0.6%), a wider cell (where the site was the same) by 0.01 eV (0.6%), and more held layers by 0.13 eV (7.0%), where the percentages are of those energies' mean size.", "method": "Plane-wave PAW DFT in our DFT code. rev-vdW-DF2 made the structures and vibrations, from starts that learned potentials proposed, and r²SCAN+rVV10, optB88-vdW and RPBE are single points on those structures. optB88-vdW is close kin to rev-vdW-DF2, so their agreement shows little. RPBE has no dispersion, so it binds large fragments too weakly, to the slab and to each other. A star marks what is adsorbed. Energies are electronic, with no zero-point energy unless they say so. PET-MAD ran with D3 dispersion. The slab is Ru80, with its lowest 40 atoms held, in a cell of 1.35 nm² by 25 Å, with a dipole correction. Its k-mesh is 2×2 shifted for structures and 3×3 for energies, which are extrapolated from a Gaussian smearing of 0.2 eV. Each energy had a search for lower electronic states. rev-vdW-DF2's also tested for a magnet, and the other methods have spin only where it found one. Each layer is the lowest that was found with every copy whole and touching the slab, and with no atom of the slab over about 1.8 Å from its site. It has to repeat with the cell, so an order that doesn't fit is missed. Copies may not come within bonding distance, of about 1.25 single bonds, except by metal, Si or B atoms, or as bare P. Nothing here tests a layer against breaking up, or against a compound of the film.", "known_errors": ["Against 9 binding energies of H, O and small molecules on Ru, Rh and Ir, derived from measurements, the mean absolute error was 0.33 eV (29% of the mean size) in rev-vdW-DF2, 0.49 (43%) in r²SCAN+rVV10, 0.33 (29%) in optB88-vdW and 0.29 (25%) in RPBE. In rev-vdW-DF2, all of them were too strong. RPBE's error is mostly that of NH₃ and two alkanes, which it binds too weakly or not at all. In rev-vdW-DF2, 7 differences between them of over 0.2 eV (0.61 on average) were 25% off, and 100% had the right sign. So rev-vdW-DF2 missed our pass mark (0.2 eV and 25%, with differences under 50% off and 85% right in sign). Trends between faces are barely tested. No measured case had a halogen, a precursor or a large ligand, or was on Mo or a compound.", "Against the 7 densest layers seen in vacuum on Ru and Rh, the mean absolute error was 0.10 of a layer (17% of the mean size) in rev-vdW-DF2, 0.14 (23%) in r²SCAN+rVV10, 0.10 (17%) in optB88-vdW and 0.08 (14%) in RPBE. Ours end where one more molecule binds by under 30 kT, partly at assumed temperatures, and Cl's and Br's were 56% and 31% too dense in rev-vdW-DF2, though slow sticking may limit the measured ones. Against 2 measured falls of binding with coverage on Ru, the mean absolute error was 0.18 eV (41% of the mean size) in rev-vdW-DF2, 0.15 (34%) in r²SCAN+rVV10, 0.18 (40%) in optB88-vdW and 0.07 (16%) in RPBE. So rev-vdW-DF2 met our pass mark (20% in the layers, and 0.2 eV and 50% in the falls). No measured case was of a large ligand, or on Mo or a compound.", "For 42 random fragments and faces, a search twice as long from another seed differed by 0.010 eV a copy on average over 216 counts (4% of their mean change with coverage), and 0.24 at worst, where no atom of the slab had moved by over 0.8 Å. Where one had, it was 0.037 eV a copy on average over 69 counts (11% of their mean change with coverage), and 0.23 at worst.", "In 54 random cases with no spin in the narrower cells, VASP's r²SCAN+rVV10 gave the changes in a copy's mean energy with coverage within 0.011 eV of this program's on average (2.4% of their mean size), and 0.05 eV at worst."], "search": "At each count the learned potential PET-MAD began 64 to 96 relaxations, of ordered and random arrangements and of changes to the lowest. Another learned potential also ranked the lowest, with short anneals. DFT relaxed up to 7 of each count, and a lower one may exist.", "reaction": "Al(solid) + CH4(g) → Al(CH3)* + 0.5 H2(g)", "how_to_read": "A further copy's energy is the mean for those added since the row before. Structures have z from the clean slab's highest atom, and leave out H. Distances between copies leave out H. Only the last listed copy vibrates, with everything else still, and it needn't be a typical one.", "clean_face_in_rev-vdW-DF2": {"sides_Å": [[12.57, 0.0], [-1.17, 10.78]], "repeats_of_its_smallest_cell": 4, "work_function_eV": 4.87, "highest_atoms_Å": "Ru 11.09 9.38 -2.29; Ru 11.38 6.69 -2.30; Ru 11.67 3.99 -2.30; Ru 11.97 1.30 -2.30; Ru 3.05 8.51 -1.58; Ru 3.34 5.82 -1.58; Ru 3.63 3.12 -1.58; Ru 3.93 0.43 -1.58; Ru 9.04 7.80 -1.49; Ru 9.34 5.10 -1.49; Ru 9.63 2.41 -1.49; Ru 8.75 10.49 -1.49; Ru 0.99 6.92 -0.91; Ru 1.29 4.23 -0.91; Ru 1.58 1.53 -0.91; Ru 0.70 9.62 -0.91; Ru 6.67 8.90 -0.76; Ru 6.97 6.21 -0.76; Ru 7.26 3.52 -0.76; Ru 7.55 0.82 -0.76; Ru 11.30 8.04 -0.15; Ru 11.60 5.35 -0.15; Ru 11.89 2.65 -0.15; Ru 11.01 10.74 -0.15; Ru 4.74 7.33 0.00; Ru 5.03 4.64 0.00; Ru 5.32 1.94 0.00; Ru 4.44 10.03 0.00"}, "layers": [{"copies": 1, "per_nm²": 0.7, "each_further_copy_eV": {"rev-vdW-DF2": -1.69, "r²SCAN+rVV10": -1.8, "optB88-vdW": -1.75, "RPBE": -1.24, "range": "0.56 eV, 35% of their mean size (0.11 eV without RPBE)", "signs": "agree"}, "in_rev-vdW-DF2": {"copies_by_their_bonds": {"Al to 5 Ru": 1}, "bonds_to_the_slab_Å": {"Al–Ru": "2.63 to 2.77"}, "mean_bader_charge_e": 1.04, "work_function_eV": 4.88, "largest_move_of_a_slab_atom_Å": 0.04, "the_last_copy's_wavenumbers_cm-1": "61 68 76 149 166 210 606 618 621 1141 1388 1392 2933 3016 3018", "structure_Å": "Al 9.87 1.07 0.76; C 9.37 1.00 2.67"}}, {"copies": 4, "per_nm²": 3.0, "each_further_copy_eV": {"rev-vdW-DF2": -1.54, "r²SCAN+rVV10": -1.64, "optB88-vdW": -1.59, "RPBE": -1.0, "range": "0.64 eV, 44% of their mean size (0.10 eV without RPBE)", "signs": "agree"}, "mean_of_all_copies_eV": {"rev-vdW-DF2": -1.58, "r²SCAN+rVV10": -1.68, "optB88-vdW": -1.63, "RPBE": -1.06}, "in_rev-vdW-DF2": {"copies_by_their_bonds": {"Al to 5 Ru": 4}, "bonds_to_the_slab_Å": {"Al–Ru": "2.57 to 2.88"}, "to_the_nearest_other_copy_Å": "2.93 to 5.79", "contacts_of_bonding_length_between_copies": {"Al–Al": 2}, "mean_bader_charge_e": 1.04, "work_function_eV": 4.92, "largest_move_of_a_slab_atom_Å": 0.07, "the_last_copy's_wavenumbers_cm-1": "68 136 151 163 172 233 592 613 635 1139 1384 1393 2936 3021 3027", "structure_Å": "Al 9.66 3.77 0.80; C 8.73 3.68 2.56; Al 9.31 6.68 0.77; C 8.85 7.04 2.67; Al 2.54 5.74 0.88; C 2.52 5.75 2.85; Al 9.94 0.85 0.77; C 9.41 0.38 2.62"}}, {"copies": 6, "per_nm²": 4.4, "each_further_copy_eV": {"rev-vdW-DF2": -1.46, "r²SCAN+rVV10": -1.57, "optB88-vdW": -1.49, "RPBE": -0.85, "range": "0.72 eV, 54% of their mean size (0.11 eV without RPBE)", "signs": "agree"}, "mean_of_all_copies_eV": {"rev-vdW-DF2": -1.54, "r²SCAN+rVV10": -1.64, "optB88-vdW": -1.58, "RPBE": -0.99}, "in_rev-vdW-DF2": {"copies_by_their_bonds": {"Al to 5 Ru": 5, "Al to 5 Ru; C to 1 Ru": 1}, "bonds_to_the_slab_Å": {"Al–Ru": "2.55 to 2.87", "C–Ru": "2.52"}, "to_the_nearest_other_copy_Å": "2.88 to 2.95", "contacts_of_bonding_length_between_copies": {"Al–Al": 4}, "mean_bader_charge_e": 1.01, "work_function_eV": 4.81, "largest_move_of_a_slab_atom_Å": 0.09, "the_last_copy_is_bonded": "Al to 5 Ru", "the_last_copy's_wavenumbers_cm-1": "84 116 136 154 197 213 577 606 618 1146 1387 1392 2925 3000 3013", "structure_Å": "Al 2.27 8.57 0.90; C 1.98 9.10 2.79; Al 9.05 9.15 0.81; C 8.12 9.08 2.57; Al 9.88 1.30 0.80; C 9.42 1.67 2.69; Al 9.36 6.24 0.79; C 8.74 5.77 2.62; Al 2.94 2.83 0.77; C 4.07 2.05 2.26; Al 2.58 5.70 0.98; C 2.36 5.57 2.96"}}, {"copies": 10, "per_nm²": 7.4, "each_further_copy_eV": {"rev-vdW-DF2": -1.09, "r²SCAN+rVV10": -1.2, "optB88-vdW": -1.12, "RPBE": -0.36, "range": "0.84 eV, 89% of their mean size (0.11 eV without RPBE)", "signs": "agree"}, "mean_of_all_copies_eV": {"rev-vdW-DF2": -1.36, "r²SCAN+rVV10": -1.46, "optB88-vdW": -1.4, "RPBE": -0.74}, "in_rev-vdW-DF2": {"copies_by_their_bonds": {"Al to 5 Ru": 5, "Al to 3 Ru": 2, "Al to 5 Ru; C to 2 Ru": 2, "Al to 2 Ru": 1}, "bonds_to_the_slab_Å": {"Al–Ru": "2.46 to 2.88", "C–Ru": "2.28 to 2.32"}, "to_the_nearest_other_copy_Å": "2.71 to 3.03", "contacts_of_bonding_length_between_copies": {"Al–Al": 10}, "mean_bader_charge_e": 1.02, "work_function_eV": 4.5, "largest_move_of_a_slab_atom_Å": 0.2, "the_last_copy_is_bonded": "Al to 5 Ru", "the_last_copy's_wavenumbers_cm-1": "162 173 185 226 257 263 541 615 631 1155 1398 1408 2937 3009 3027", "structure_Å": "Al 9.34 6.22 0.83; C 8.48 5.79 2.58; Al 9.05 9.17 0.86; C 8.36 9.12 2.73; Al -2.67 1.32 0.81; C -3.76 1.53 2.48; Al -1.22 3.87 1.95; C -1.29 3.45 3.87; Al -0.16 6.70 1.75; C 0.08 6.57 3.72; Al -0.45 9.66 1.72; C -0.37 10.32 3.58; Al 3.29 0.38 0.70; C 5.24 0.59 1.94; Al 2.88 3.04 1.00; C 2.58 3.06 2.99; Al 2.72 5.74 0.71; C 4.71 5.95 1.93; Al 2.47 8.45 1.01; C 2.67 8.48 3.03"}}, {"copies": 12, "per_nm²": 8.9, "each_further_copy_eV": {"rev-vdW-DF2": -0.49, "r²SCAN+rVV10": -0.72, "optB88-vdW": -0.45, "RPBE": 0.51, "range": "1.23 eV, 227% of their mean size (0.27 eV without RPBE)", "signs": "differ, but only by RPBE's"}, "mean_of_all_copies_eV": {"rev-vdW-DF2": -1.21, "r²SCAN+rVV10": -1.34, "optB88-vdW": -1.24, "RPBE": -0.53}, "in_rev-vdW-DF2": {"copies_by_their_bonds": {"Al to 5 Ru": 5, "Al to 2 Ru": 2, "Al to 3 Ru": 2, "Al to 5 Ru; C to 2 Ru": 2, "Al to 5 Ru; C to 1 Ru": 1}, "bonds_to_the_slab_Å": {"Al–Ru": "2.46 to 2.98", "C–Ru": "2.27 to 2.42"}, "to_the_nearest_other_copy_Å": "2.69 to 2.89", "contacts_of_bonding_length_between_copies": {"Al–Al": 18}, "mean_bader_charge_e": 1.07, "work_function_eV": 4.38, "largest_move_of_a_slab_atom_Å": 0.18, "the_last_copy_is_bonded": "Al to 5 Ru", "the_last_copy's_wavenumbers_cm-1": "146 181 225 225 276 331 539 609 635 1155 1404 1413 2930 3006 3036", "structure_Å": "Al 9.16 6.46 0.69; C 8.02 6.36 2.35; Al 9.13 9.19 0.88; C 8.51 9.33 2.80; Al 9.85 1.08 0.49; C 8.06 0.91 1.60; Al 9.72 3.79 0.89; C 9.13 3.56 2.81; Al -0.34 1.38 2.05; C -0.65 1.53 4.01; Al 0.29 4.21 1.70; C 0.63 4.46 3.66; Al -1.01 6.75 2.08; C -1.33 6.89 4.04; Al -0.30 9.55 1.71; C 0.03 9.78 3.66; Al 3.27 0.34 0.70; C 5.04 0.43 1.97; Al 3.03 3.02 1.01; C 3.28 2.93 3.02; Al 2.73 5.73 0.71; C 4.65 5.87 1.91; Al 2.44 8.39 1.00; C 2.68 8.25 3.02"}}, {"copies": 14, "per_nm²": 10.3, "each_further_copy_eV": {"rev-vdW-DF2": -0.18, "r²SCAN+rVV10": -0.11, "optB88-vdW": -0.45, "RPBE": 0.5, "range": "0.95 eV, 306% of their mean size (0.34 eV without RPBE)", "signs": "differ, but only by RPBE's"}, "mean_of_all_copies_eV": {"rev-vdW-DF2": -1.07, "r²SCAN+rVV10": -1.17, "optB88-vdW": -1.13, "RPBE": -0.38}, "in_rev-vdW-DF2": {"copies_by_their_bonds": {"Al to 5 Ru": 7, "Al to 3 Ru": 4, "Al to 2 Ru": 3}, "bonds_to_the_slab_Å": {"Al–Ru": "2.45 to 3.13"}, "to_the_nearest_other_copy_Å": "2.52 to 2.94", "contacts_of_bonding_length_between_copies": {"Al–Al": 19, "Al–C": 2}, "mean_bader_charge_e": 1.08, "work_function_eV": 4.59, "largest_move_of_a_slab_atom_Å": 0.21, "the_last_copy_is_bonded": "Al to 5 Ru", "the_last_copy's_wavenumbers_cm-1": "152 207 215 243 248 380 554 596 639 1146 1400 1406 2968 3047 3070", "structure_Å": "Al 5.32 3.34 2.13; C 5.39 3.40 4.11; Al 6.13 0.52 2.04; C 6.16 0.13 3.99; Al 5.57 6.25 2.03; C 5.67 6.77 3.95; Al 9.81 1.06 0.62; C 8.61 0.91 2.23; Al 9.30 6.45 0.62; C 8.10 6.30 2.21; Al 9.18 9.16 0.84; C 8.64 9.09 2.77; Al 9.75 3.78 0.85; C 9.24 3.70 2.79; Al 0.28 4.06 1.72; C 0.30 3.86 3.72; Al -0.30 9.50 1.74; C -0.17 9.46 3.73; Al -0.46 1.28 2.12; C -0.90 1.11 4.06; Al -0.92 6.69 2.08; C -1.25 6.58 4.03; Al 2.73 5.52 0.93; C 2.59 5.52 2.93; Al 3.25 0.58 0.91; C 2.74 1.39 2.68; Al 2.49 8.47 1.03; C 2.69 8.65 3.02"}}, {"copies": 16, "per_nm²": 11.8, "each_further_copy_eV": {"rev-vdW-DF2": 0.41, "r²SCAN+rVV10": 0.31, "optB88-vdW": 0.47, "RPBE": 1.51, "range": "1.20 eV, 178% of their mean size (0.16 eV without RPBE)", "signs": "agree"}, "mean_of_all_copies_eV": {"rev-vdW-DF2": -0.88, "r²SCAN+rVV10": -0.98, "optB88-vdW": -0.93, "RPBE": -0.15}, "in_rev-vdW-DF2": {"copies_by_their_bonds": {"Al to 5 Ru": 8, "Al to 2 Ru": 4, "Al to 3 Ru": 4}, "bonds_to_the_slab_Å": {"Al–Ru": "2.48 to 2.83"}, "to_the_nearest_other_copy_Å": "2.71 to 2.86", "contacts_of_bonding_length_between_copies": {"Al–Al": 21}, "mean_bader_charge_e": 1.08, "work_function_eV": 4.57, "largest_move_of_a_slab_atom_Å": 0.18, "the_last_copy_is_bonded": "Al to 5 Ru", "the_last_copy's_wavenumbers_cm-1": "178 214 270 294 304 316 559 610 655 1156 1404 1412 3052 3135 3211", "structure_Å": "Al 11.52 6.61 2.14; C 11.11 6.44 4.10; Al 6.28 3.45 1.79; C 6.62 3.53 3.78; Al 5.14 6.05 2.18; C 5.05 6.10 4.19; Al 5.70 8.84 1.79; C 6.03 8.92 3.78; Al 0.12 4.02 1.83; C 0.11 3.83 3.85; Al 9.81 1.05 0.64; C 8.72 0.90 2.31; Al -0.47 9.41 1.83; C -0.48 9.22 3.86; Al 3.05 3.12 1.01; C 3.27 3.33 3.01; Al 2.46 8.51 1.01; C 2.68 8.72 3.01; Al 2.58 5.80 0.87; C 2.02 6.01 2.78; Al 5.72 0.66 2.18; C 5.63 0.71 4.19; Al -0.46 1.22 2.14; C -0.87 1.05 4.10; Al 3.17 0.41 0.87; C 2.59 0.62 2.77; Al 9.23 6.44 0.64; C 8.13 6.29 2.31; Al 9.64 3.76 0.75; C 9.53 3.66 2.73; Al 9.06 9.15 0.75; C 8.94 9.05 2.73"}}, {"copies": 17, "per_nm²": 12.6, "each_further_copy_eV": {"rev-vdW-DF2": 1.92, "r²SCAN+rVV10": 1.71, "optB88-vdW": 1.97, "RPBE": 2.74, "range": "1.03 eV, 49% of their mean size (0.26 eV without RPBE)", "signs": "agree"}, "mean_of_all_copies_eV": {"rev-vdW-DF2": -0.72, "r²SCAN+rVV10": -0.82, "optB88-vdW": -0.76, "RPBE": 0.02}, "in_rev-vdW-DF2": {"copies_by_their_bonds": {"Al to 5 Ru": 8, "Al to 2 Ru": 4, "Al to 3 Ru": 4, "Al to 1 Ru": 1}, "bonds_to_the_slab_Å": {"Al–Ru": "2.45 to 2.90"}, "to_the_nearest_other_copy_Å": "2.01 to 2.91", "contacts_of_bonding_length_between_copies": {"Al–Al": 27, "Al–C": 4}, "work_function_eV": 4.41, "largest_move_of_a_slab_atom_Å": 0.34, "the_last_copy_is_bonded": "Al to 5 Ru", "the_last_copy's_wavenumbers_cm-1": "228 250 288 324 356 416 540 567 661 1248 1378 1392 2973 3040 3127", "structure_Å": "Al 11.42 6.70 2.20; C 10.77 6.66 4.14; Al 6.26 3.35 1.78; C 6.74 3.42 3.74; Al 5.18 6.00 2.17; C 5.09 5.92 4.18; Al 5.78 8.82 1.74; C 6.20 8.71 3.71; Al -0.92 3.93 2.23; C -0.25 4.13 4.14; Al 9.86 1.12 0.53; C 8.76 0.84 2.28; Al 9.67 10.87 2.66; C 9.44 11.21 4.63; Al -0.26 9.33 1.74; C -0.05 9.04 3.74; Al 3.07 3.09 0.99; C 3.16 3.48 2.97; Al 2.56 8.49 1.04; C 2.92 8.35 3.03; Al 2.58 5.77 0.85; C 1.63 5.93 2.61; Al 5.45 0.57 2.28; C 5.94 0.56 4.23; Al 0.61 1.58 1.75; C 0.70 1.39 3.76; Al 3.29 0.37 0.86; C 3.41 0.44 2.97; Al 9.22 6.42 0.60; C 8.10 6.14 2.27; Al 9.54 3.77 0.69; C 9.65 3.60 2.84; Al 8.96 9.14 0.69; C 9.06 8.97 2.81"}}], "denser_layers": "With 19 copies DFT's relaxations left no such layer: a copy broke up (4 starts). Beyond 16 in the cell further copies bind over 3.5 eV more weakly than a lone one in rev-vdW-DF2, so those rows are forced packings. A real layer may saturate well before that.", "lower_structures": ["In rev-vdW-DF2, with 10 in the cell, a start in which a copy broke up ended 0.60 eV a cell lower, so that layer is at best metastable.", "In rev-vdW-DF2, with 14 in the cell, a start in which a copy broke up ended 0.75 eV a cell lower, so that layer is at best metastable."], "whether_the_methods_agree_on_further_copies": {"margin_eV": 0.05, "on_each_member's_sign": {"agree": 6, "disagree": 2}, "on_each_pair's_order": {"agree": 27, "disagree": 0, "too_close_to_tell": 1}}, "run_times": ["a search for a fragment's layers with the learned potential PET-MAD (180 atoms): 10,096 s on 16 vCPUs (AMD EPYC).", "anneals by molecular dynamics, and relaxations with a learned potential, and not DFT, 10 runs (85 to 180 atoms): 89 to 293 s each on one shared H100.", "relaxations with a learned potential, and not DFT, 10 runs (85 to 180 atoms): 2 to 6 s each on one shared H100.", "rev-vdW-DF2 relaxation of a slab in our DFT code, 41 runs (80 to 180 atoms): 45 to 1,694 s each on 16 vCPUs (AMD EPYC, Intel Xeon).", "rev-vdW-DF2 single point on a slab in our DFT code, with a search for lower electronic states, 10 runs (80 to 165 atoms): 31 to 650 s each on 16 vCPUs (AMD EPYC, Intel Xeon).", "r²SCAN+rVV10 single point on a slab in our DFT code, with a search for lower electronic states, 9 runs (80 to 165 atoms): 170 to 350 s each on 16 vCPUs (AMD EPYC).", "optB88-vdW single point on a slab in our DFT code, with a search for lower electronic states, 9 runs (80 to 165 atoms): 45 to 160 s each on 16 vCPUs (AMD EPYC).", "RPBE single point on a slab in our DFT code, with a search for lower electronic states, 9 runs (80 to 165 atoms): 39 to 109 s each on 16 vCPUs (AMD EPYC).", "rev-vdW-DF2 force constants of an adsorbate by finite differences in our DFT code, 8 runs (85 to 165 atoms): 617 to 935 s each on 16 vCPUs (AMD EPYC)."]}